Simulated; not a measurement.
{"series": "Pt(MeCp)(CH3)3* (MeCp is methylcyclopentadienyl, C6H7), on the clean faces of conductors", "what_changes": "the face", "about": "These values are gathered from the members' own records, and the series may have further members that aren't given here. A pair of members is compared in the methods that have both. The methods disagree on it if two put it in opposite orders, each by more than any stated margin, and it's otherwise too close to tell if one is within that margin. Signs are counted likewise. A percentage is null where the mean size is within the margin. Agreement between methods doesn't show that they're right.", "quantities": [{"quantity": "the energy of Pt(MeCp)(CH3)3(g) → Pt(MeCp)(CH3)3*, in eV", "methods_and_checks": ["Plane-wave PAW DFT. rev-vdW-DF2 made the structures and vibrations, from starts that learned potentials proposed, and r²SCAN+rVV10, optB88-vdW and RPBE are single points on those structures. optB88-vdW is close kin to rev-vdW-DF2, so their agreement shows little, and RPBE has no dispersion, so it binds large fragments too weakly. A star marks what is adsorbed. Each fragment is alone in its cell on a clean face, where a film that grows is crowded and rough. Energies are electronic, with no zero-point energy unless they say so. Against 9 binding energies of H, O and small molecules on Ru, Rh and Ir, derived from measurements, the mean absolute error was 0.33 eV (29% of the mean size) in rev-vdW-DF2, 0.49 (43%) in r²SCAN+rVV10, 0.33 (29%) in optB88-vdW and 0.29 (25%) in RPBE. In rev-vdW-DF2, all of them were too strong. RPBE's error is mostly that of NH₃ and two alkanes, which it binds too weakly or not at all. In rev-vdW-DF2, 7 differences between them of over 0.2 eV (0.61 on average) were 25% off, and 100% had the right sign. So rev-vdW-DF2 missed our pass mark (0.2 eV and 25%, with differences under 50% off and 85% right in sign). Trends between faces are barely tested. No measured case had a halogen, a precursor or a large ligand, or was on Mo or a compound. In all 26 whole reactions that were checked against tabulated enthalpies (of metal halides, carbonyls and RuO₄), all four methods put the way from the gaseous precursor to the film too far uphill, by a mean 1.6 to 1.9 eV a molecule (47% to 57% of the mean size). Their spread doesn't show this error, and how it's shared among the steps is unknown."], "members": [{"member": "Pt(111)", "rev-vdW-DF2": -1.46, "r²SCAN+rVV10": -1.87, "optB88-vdW": -1.49, "RPBE": 0.25}, {"member": "PtSi(011)", "rev-vdW-DF2": -1.02, "r²SCAN+rVV10": -1.26, "optB88-vdW": -1.12, "RPBE": 0.07}], "agreement": {"margin": 0.05, "all methods but RPBE": {"on_each_member's_sign": {"agree": 2, "disagree": 0}, "on_each_pair's_order": {"agree": 1, "disagree": 0}}, "all methods": {"on_each_member's_sign": {"agree": 0, "disagree": 2}, "on_each_pair's_order": {"agree": 0, "disagree": 1}}, "r²SCAN+rVV10 against rev-vdW-DF2": {"on_each_member's_sign": {"agree": 2, "disagree": 0}, "on_each_pair's_order": {"agree": 1, "disagree": 0}, "mean_difference": -0.325, "mean_absolute_difference_as_percent_of_the_mean_size": 26.2, "mean_absolute_difference_in_changes_between_members_as_percent_of_their_mean_size": 38.6}, "optB88-vdW against rev-vdW-DF2": {"on_each_member's_sign": {"agree": 2, "disagree": 0}, "on_each_pair's_order": {"agree": 1, "disagree": 0}, "mean_difference": -0.065, "mean_absolute_difference_as_percent_of_the_mean_size": 5.2, "mean_absolute_difference_in_changes_between_members_as_percent_of_their_mean_size": 15.9}, "RPBE against rev-vdW-DF2": {"on_each_member's_sign": {"agree": 0, "disagree": 2}, "on_each_pair's_order": {"agree": 0, "disagree": 1}, "mean_difference": 1.4, "mean_absolute_difference_as_percent_of_the_mean_size": 112.9, "mean_absolute_difference_in_changes_between_members_as_percent_of_their_mean_size": 140.9}}}]}